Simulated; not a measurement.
{"formula": "Zn(OH)F", "space_group": "Pnma", "property": "dielectric response", "method": {"name": "r²SCAN perturbation theory, at 0 K", "program": "dft"}, "notes": ["Harmonic stretches of bonds to H lie several per cent above the real ones.", "Any group that turns in the real crystal, and would add to the static permittivity, is held here in one orientation.", "The indices and the reflectance, at normal incidence, hold well below the gap and above the vibrations, and the polarisability is by Clausius and Mossotti's relation. A single permittivity is a mean over directions, and the single index and the reflectance follow from the mean electronic permittivity. The principal indices are listed lowest first, and the birefringence is their spread.", "Tensors have x along a and y in the plane of a and b, and a Born tensor is that of the atom at its site's listed position, with a row for each direction of the field.", "The listed frequencies are harmonic, at Γ and transverse, with each degenerate set given once. Stability away from Γ wasn't calculated.", "The remaining notes are on the crystal's structure and ground state.", "A real form can lie above another if it is made at high pressure or temperature. DFT can also misrank two forms, as r²SCAN puts rutile above anatase, and hcp Co above bcc.", "The gap in r²SCAN is typically 20 to 30% too narrow, by our tests."], "caution": "The crystal's structure or ground state is in some doubt; see the notes after the results.", "values": {"static_permittivity": 7.88, "electronic_permittivity": 2.74, "ionic_permittivity": 5.14, "refractive_index": 1.66, "principal_refractive_indices": [1.624, 1.671, 1.673], "birefringence": 0.049, "reflectance_below_the_gap": 0.061, "electronic_polarisability_Å3_per_formula_unit": 3.27, "static_permittivity_tensor": [[8.6, 0, 0], [0, 8.14, 0], [0, 0, 6.9]], "electronic_permittivity_tensor": [[2.79, 0, 0], [0, 2.8, 0], [0, 0, 2.64]], "born_charges_e": [{"site": "Zn", "mean": 2.24, "tensor": [[2.33, 0, -0.04], [0, 2.38, 0], [-0.06, 0, 2.01]]}, {"site": "O", "mean": -1.42, "tensor": [[-1.38, 0, -0.08], [0, -1.54, 0], [-0.05, 0, -1.36]]}, {"site": "H", "mean": 0.47, "tensor": [[0.43, 0, 0.14], [0, 0.33, 0], [0.14, 0, 0.65]]}, {"site": "F", "mean": -1.28, "tensor": [[-1.38, 0, 0.34], [0, -1.17, 0], [0.24, 0, -1.29]]}], "infrared_active_frequencies_cm-1": [104, 158, 182, 190, 225, 287, 308, 325, 330, 366, 437, 461, 722, 725, 794, 3684, 3686], "permittivity_that_each_adds": [0.07, 0.14, 0.93, 0.79, 1.22, 0.39, 0.22, 0.23, 0.71, 0.09, 0.03, 0.0, 0.14, 0.17, 0.0, 0.02, 0.0], "other_optical_frequencies_cm-1": [71, 73, 98, 120, 150, 169, 172, 176, 193, 203, 228, 251, 278, 335, 336, 356, 366, 372, 442, 484, 488, 722, 840, 840, 858, 863, 3670, 3674], "highest_polar_longitudinal_frequency_cm-1": 3719}, "structure": {"cell": {"a": 10.312, "b": 3.127, "c": 4.63}, "sites": [["Zn", "4c", 0.1286, 0.25, 0.0153], ["O", "4c", 0.4462, 0.25, 0.29], ["H", "4c", 0.4213, 0.25, 0.0884], ["F", "4c", 0.3007, 0.25, 0.7811]], "relaxed_in": "r²SCAN", "starting_structure": "a measured one from the Crystallography Open Database"}, "ground_state": {"method": "r²SCAN", "program": "dft", "energy_above_hull_meV_per_atom": 25, "magnetic_order": "none"}, "notes_on_the_results": {"notes": ["Of the 5.14 that the ions add to the mean permittivity, 1.22 comes from the vibration at 225 cm⁻¹ (kinetic energy 69% F and 28% Zn), 0.93 from that at 182 cm⁻¹ (81% F and 13% Zn) and 0.79 from that at 190 cm⁻¹ (79% F and 18% Zn). The lowest vibration that adds 0.1 or more is at 158 cm⁻¹ (81% Zn and 14% O), and adds 0.14. The polar vibrations' mean frequency, weighted by what each adds and taken over inverse squares, is 229 cm⁻¹. That leaves out those under 158 cm⁻¹, which together add only 0.07.", "The lowest optical vibration's kinetic energy is 77% Zn and 19% O, and the highest one's 94% H.", "The structure's symmetry forbids piezoelectricity.", "The remaining notes are on the crystal's structure and ground state.", "The crystal lies 25 meV per atom above another structure of this formula, one built by analogy with a form of CdOHF, in space group P2_12_12_1."], "on_the_method": {"known_error": "In our tests against measurements, in r²SCAN, electronic permittivities of main-group and closed-shell compounds were typically 4% too high (65 crystals), and static ones under 20 were 4% off (85, mostly measured at room temperature), but no tested crystal was molecular or hydrogen-bonded."}}, "run_times": {"this_property": ["r²SCAN DFPT Γ-point phonons, permittivity and Born charges with their ground state (16 atoms, 64 k-points, further k-points of its own for the field's response): 32 s on 16 vCPUs (Intel Xeon)."]}}